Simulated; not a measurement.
{"formula": "Sr2Cu7Al12", "space_group": "P-3", "property": "relaxed structure and formation energy", "method": {"name": "r²SCAN", "program": "dft", "known_error": "On alloys and other crystals with few anions or none in our tests, it missed measured formation enthalpies by 0.05 eV per atom and volumes by 1.5% on average. Its competing phases and elements may have used any of our builds. Put on one zero, their energies agreed within 0.13 meV per atom in nine of ten, but about one magnetic run in fifty ended in another state."}, "notes": ["A learned potential took the relaxation's first steps, and DFT finished it. No distortion of lower symmetry was looked for, except any that an order of spins or orbitals brings, so the crystal may be unstable against one.", "The hull is built from a list of measured and predicted phases of these elements, in the same method. Most of those were relaxed by a learned potential and then loosely by DFT, which in a few left the potential's cell as it was.", "In our tests the cohesive energies of 22 transition metals missed by 0.4 eV per atom on average, and a compound carries its elements' errors in proportion.", "The states at the Fermi level are averaged over about 0.1 eV.", "A label such as Cu1 counts that element's sites, in the structure's order.", "The formation energy is relative to fcc Sr (ferromagnetic in r²SCAN, unlike the real metal; the moments lower that metal by about 8 meV per Sr atom), fcc Cu and fcc Al.", "Our list of phases has no other structure of this formula, so none was compared."], "values": {"formation_energy_eV_per_atom": -0.231, "energy_above_hull_meV_per_atom": 88, "cohesive_energy_eV_per_atom": 3.75, "band_gap_eV": 0.0, "states_at_fermi_level_per_eV_per_atom": 0.3, "unenhanced_sommerfeld_coefficient_mJ_per_K2_per_mol_of_atoms": 0.71, "density_g_per_cm3": 4.45, "volume_Å3_per_atom": 16.76, "magnetic_order": "none", "dimensions_of_bonding": 3, "is_polar": false, "nearest_neighbours_Å": {"Cu–Al": 2.47, "Sr–Cu": 3.18}, "neighbours": {"Sr": "6 Cu at 3.18 Å and 12 Al at 3.31 to 3.52 Å", "Cu1": "6 Al at 2.51 Å", "Cu2": "7 Al at 2.47 to 2.58 Å and 2 Sr at 3.18 Å", "Al1": "4 Cu at 2.50 to 2.58 Å, 5 Al at 2.76 to 2.92 Å and 3 Sr (1 at 3.31, 1 at 3.33 and 1 at 3.48 Å)", "Al2": "4 Cu at 2.47 to 2.56 Å, 7 Al at 2.76 to 3.10 Å and 1 Sr at 3.52 Å"}, "shortest_distances_of_other_pairs_Å": {"Cu–Cu": 3.77, "Sr–Sr": 3.99}, "lowest_mixture_of_other_formulas": [{"formula": "SrCu2Al5", "space_group": "Immm", "share_of_atoms": 0.593, "formation_energy_eV_per_atom": -0.324, "structure_is_from": "Alexandria"}, {"formula": "SrCu7Al6", "space_group": "Cmcm", "share_of_atoms": 0.296, "formation_energy_eV_per_atom": -0.351, "structure_is_by_analogy": true}, {"formula": "CuAl2", "space_group": "Fm-3m", "share_of_atoms": 0.111, "formation_energy_eV_per_atom": -0.211, "structure_is_from": "the Materials Project"}], "energy_above_that_mixture_meV_per_atom": 88}, "structure": {"cell": {"a": 10.09, "c": 3.992}, "sites": [["Sr", "2d", "1/3", "2/3", 0.244], ["Cu", "1a", 0, 0, 0], ["Cu", "6g", 0.1124, 0.4028, 0.7438], ["Al", "6g", 0.0497, 0.6191, 0.7487], ["Al", "6g", 0.1182, 0.8538, 0.2418]], "relaxed_in": "r²SCAN", "before_relaxation": {"source": "a calculated one from the Alexandria database", "space_group": "P-3", "cell": {"a": 10.167, "c": 4.021}, "sites": [["Sr", "2d", "1/3", "2/3", 0.2433], ["Cu", "1a", 0, 0, 0], ["Cu", "6g", 0.1132, 0.4033, 0.744], ["Al", "6g", 0.0494, 0.6184, 0.7488], ["Al", "6g", 0.1184, 0.8536, 0.2443]]}}, "notes_on_the_results": {"notes": ["No lower state came from starting with parallel spins."]}, "run_times": {"relaxation_and_ground_state": ["The learned potential PET-MAD, first guess at the structure, which DFT may not use (21 atoms): 11 s on 4 vCPUs (AMD EPYC).", "r²SCAN single point, 2 runs (21 atoms): 25 s (84 k-points, light settings) and 53 s (36 k-points, spin-polarised) on 4 vCPUs (Intel Xeon).", "r²SCAN single point, 3 runs (21 atoms): from 11 s (84 k-points, spin-polarised, light settings) to 14 s (300 k-points) on 16 vCPUs (Intel Xeon), summing to 37 s.", "r²SCAN relaxation, 2 runs (21 atoms): 21 s (300 k-points, 4 steps) and 29 s (144 k-points, 5 steps) on 16 vCPUs (Intel Xeon).", "r²SCAN single point with band energies (21 atoms, 144 k-points, bands at 116 k-points): 25 s on 16 vCPUs (AMD EPYC).", "Together these used 36 vCPU-minutes."]}}